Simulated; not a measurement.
{"formula": "KNaTe", "space_group": "Pnma", "property": "point defect", "of": {"defect": "Te vacancy"}, "method": {"name": "DD-RSH-CAM supercell at one k-point, with the atoms held where r²SCAN+rVV10 left them after a search in PBEsol, and corrected for its size", "program": "VASP 6.6.1, with our DFT code for the band gap and the permittivities, and pydefect 0.10.1 for the correction", "known_error": "Seven anion vacancies' levels were 0.2 eV from measured ones on average."}, "notes": ["Charges from +2 to 0 were calculated, in a supercell of 48 atoms whose images lie 12.5 Å apart. There, at one k-point, VASP relaxed six defect structures with PBEsol, and then, with r²SCAN+rVV10, the best at each charge that the defect held. A relaxation stops, often at its first step in the second functional, once it is predicted to gain under 4 meV more in the first or 8 meV in the second, and that gain is counted. One that runs out of steps may have up to 50 meV left. The size correction (after Kumagai and Oba) uses a static permittivity of 7.4 to 8.1 by axis.", "The remaining notes are on the crystal's structure and ground state.", "The gap in r²SCAN+rVV10 is typically 20 to 30% too narrow, by our tests.", "With spin–orbit coupling a gap in r²SCAN+rVV10 is usually too narrow, so it needn't be nearer the real one than the gap without."], "caution": "Some of these results are doubtful; see the notes after them.", "values": {"host_band_gap_eV": 3.8, "stable_charges": [2, 1, 0], "further_charges_may_be_stable": true, "transition_levels": [{"charges": "+2/+1", "above_valence_band_eV": 1.69, "below_conduction_band_eV": 2.11}, {"charges": "+1/0", "above_valence_band_eV": 2.6, "below_conduction_band_eV": 1.19}]}, "structure": {"cell": {"a": 8.491, "b": 5.106, "c": 9.186}, "sites": [["K", "4c", 0.0113, 0.25, 0.1892], ["Na", "4c", 0.1473, 0.25, 0.5747], ["Te", "4c", 0.2767, 0.25, 0.8952]], "relaxed_in": "r²SCAN+rVV10", "starting_structure": "a measured one from the Crystallography Open Database"}, "ground_state": {"method": "r²SCAN+rVV10", "program": "our DFT code", "energy_above_hull_meV_per_atom": 0, "magnetic_order": "none"}, "notes_on_the_results": {"notes": ["VASP then ran DD-RSH-CAM on three of the defect's structures and on the perfect cell, with the atoms held. Those are the states that were stable in r²SCAN or might become so, and the hybrid hasn't tested any other charge. The valence-band top is the perfect cell's highest level, moved by r²SCAN's step from its k-point to the true top, and the gap of 3.8 eV is DD-RSH-CAM's by our DFT code. These values leave out spin–orbit coupling, which narrows the ground state's gap by 0.20 eV. DD-RSH-CAM's share of exact exchange falls from 100% at short range to 25% at long range, which is the inverse of the crystal's electronic permittivity, and is half way between at 0.4 Å.", "As the Fermi level rises through the gap, the defect's charge goes from +2 to +1, then 0. (+2/+1) lies 1.69 eV above the valence-band top and 2.11 eV below the conduction-band bottom. (+1/0) lies 2.60 eV above the valence-band top and 1.19 eV below the conduction-band bottom. No negative state was found to be stable in the gap.", "Counting from the valence-band top, the study from r²SCAN+rVV10's energies, in HSE06's gap of 2.9 eV, has (+2/+1) at 1.06 eV; (+1/0) at 2.10 eV. That puts (+2/+1) 1.84 eV and (+1/0) 0.80 eV below HSE06's conduction-band bottom.", "At a charge of +2, its 4 nearest Na (at first 3.11 to 3.16 Å away) move about 0.4 Å outwards, and its 5 nearest K (at first 3.52 to 3.65 Å away) move about 0.25 Å outwards. At a charge of +1, with one unpaired electron, its 4 nearest Na (at first 3.11 to 3.16 Å away) move about 0.1 Å outwards, and its 5 nearest K (at first 3.52 to 3.65 Å away) move about 0.15 Å outwards. At a charge of 0, its 4 nearest Na (at first 3.11 to 3.16 Å away) move about 0.1 Å inwards, and its 5 nearest K (at first 3.52 to 3.65 Å away) move about 0.1 Å outwards.", "No run was made at a negative charge, since the search stops where PBEsol shows no level of the defect's own for more electrons, so such a state isn't ruled out.", "The remaining notes are on the crystal's structure and ground state.", "An estimate puts this formula's other structure higher. It rests on a stored DFT result in our DFT code's r²SCAN, shifted by a fit to the scale of our DFT code's r²SCAN+rVV10. Only the shift depends on a structure that a learned potential relaxed."]}, "run_times": {"this_property": ["Our DFT code, r²SCAN DFPT permittivity and Born charges with their ground state (12 atoms, 54 k-points, 360-point k-mesh for the field's response in a reduced basis): 4.0 min on 16 vCPUs (Intel Xeon).", "Our DFT code, RPA@r²SCAN dielectric matrix at one q-point with its ground state (12 atoms, 2 k-points, 1,661 empty bands, 150 eV screening cutoff): 56 s on 16 vCPUs (Intel Xeon).", "Our DFT code, DD-RSH-CAM single point (12 atoms, 45 k-points): 61 s on 16 vCPUs (AMD EPYC).", "Our DFT code, r²SCAN single point, 2 runs (12 atoms): 6 s (24 k-points) and 15 s (90 k-points) on 4 vCPUs (Intel Xeon).", "Our DFT code, r²SCAN single point with band energies (12 atoms, 24 k-points, bands at 54 k-points): 7 s on 16 vCPUs (Intel Xeon).", "Our DFT code, r²SCAN single point with band energies, 2 runs (12 atoms, bands at 4 k-points): 9 s (24 k-points) and 12 s (54 k-points) on 4 vCPUs (Intel Xeon).", "Our DFT code, HSE06 single point (12 atoms, 45 k-points): 58 s on 16 vCPUs (Intel Xeon).", "Our DFT code, r²SCAN DFPT Γ-point phonons, permittivity and Born charges with their ground state (12 atoms, 54 k-points, 360-point k-mesh for the field's response in a reduced basis): 7.0 min on 16 vCPUs (Intel Xeon).", "pydefect, finite-size charge corrections, 8 runs: 2 to 3 s each on 4 vCPUs (AMD EPYC), summing to 17 s.", "Its runs, timed or not, include those on the perfect crystal, and the semilocal search for the defect's structures."]}}